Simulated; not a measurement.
{"formula": "SiC", "crystal": "4H-SiC", "space_group": "P6_3mc", "property": "how much a point defect lowers the lattice thermal conductivity", "of": {"defect": "Mn on Si's site", "site": "2a (0, 0, 0)", "charge": 1, "unpaired_electrons": 2, "guest's_distance_from_that_site_in_r²SCAN_Å": 0.02, "masses_amu": {"Mn": 54.9, "Si": 28.1}, "1e20_per_cm3_as_percent_of_the_atoms": 0.1}, "series": ["Defects on Si's site in 4H-SiC, at a charge of +1, as scatterers of heat", "Mn on Si's site in 4H-SiC, at each charge, as a scatterer of heat", "Mn on Si's site in different crystals, at a charge of +1, as a scatterer of heat"], "method": {"programs": "VASP 6.6.1 for the forces, phono3py 4.13 for three-phonon scattering and the Boltzmann equation, FourPhonon 1.3 for four-phonon scattering, and our own scripts for the sum over the three lowest branches, isotope scattering (by Tamura's formula), relaxations, force constants and T-matrix", "steps": ["The defect's spin and starting structure were taken from a separate search of ours in VASP, among several structures. By that search's energies in r²SCAN, set against HSE06's band edges, this is its stable charge for Fermi levels from 0 to 1.46 eV above the valence-band top, in a gap of 3.14 eV.", "It was relaxed in r²SCAN in supercells of 72 and 256 sites, and from r²SCAN's structure in HSE06 and in PBEsol in 72, each at that method's own lattice constants, in a uniform background charge, with its spin held. Since one k-point can distort a defect in the small supercell, r²SCAN relaxed it there with 3 symmetric ones, and the force that one alone then leaves was taken out of the other two methods' relaxations. Its distances and stretching constants are given for the large supercell in r²SCAN, and for the small one in the other two. ", "In each of those, force constants were calculated for the guest and its first neighbours, and for any far-moved or spin-bearing atoms and their neighbours, by moves of ±0.02 Å, with symmetry used for equivalent atoms. In r²SCAN's small supercell that was done for the nearest 18 atoms, out to about the second neighbours, and every method takes the outer ones' part from there. HSE06 and PBEsol take the change from the small supercell to the large one from r²SCAN. Further out, to about 8 Å, the change in the force constants comes from the defect's strain and the pure crystal's third-order constants.", "Each phonon's rate of scattering is the T-matrix's, which holds to all orders for one defect in an endless crystal (after Mingo and others, 2010). It's averaged over the defect's orientations, multiplied by the concentration, and added to the phonon's other rates. A rate that is given for a frequency is a weighted mean over the phonons within about 12% of it, each scaled to it as the fourth power (or within about 20% and as the square, for the pure crystal's). So near a sharp resonance it can be far from the rate at that very frequency. Mass and bonds interfere, so their separate parts don't add up to the whole. A resonance here is a frequency at which one scattering channel's phase shift rises through an odd multiple of π/2, where that channel scatters as strongly as it can. It may be sharp or very broad, and is counted only if the shift goes on by at least 0.1π before it falls back. The shifts are found with the crystal's spectrum smoothed over about 0.2% of its highest frequency, so a resonance that needs a sharper feature of that spectrum, such as a flat band's edge, isn't counted. In 200 tests on coarser grids of frequencies and wavevectors, 96% gave the same result within 3%. In the others the lowest resonance moved by up to 60%, or was found on only one grid.", "The pure crystal was relaxed in each method, at 0 K and with no thermal expansion. HSE06's was relaxed in r²SCAN with the hybrid's change in the forces and stress added, as found in a supercell of 72 atoms.", "Its harmonic force constants come from moving each atom by ±0.02 Å, in r²SCAN in a supercell of 256 atoms. HSE06's and PBEsol's are those, plus the method's own difference from r²SCAN in 72 atoms. Each supercell has one k-point, away from Γ, and a cutoff of 420 eV. The dipoles' long-range part has VASP's Born charges in PBEsol, and the electronic permittivity in r²SCAN from our DFT code. It's multiplied by 1.02 in HSE06 and 0.92 in PBEsol, as fitted to their distant force constants.", "Its third- and fourth-order constants were fitted to the forces in small, randomly shaken supercells, in r²SCAN and in PBEsol. HSE06 has no fit of its own. It takes r²SCAN's, with the third order multiplied by 1.03, the ratio of the two methods' cubic forces in one shaken supercell.", "The conductivity is the lattice's alone, with three-phonon, four-phonon and natural isotope scattering, and is a mean over directions unless one is named. Relaxation times were summed over a mesh of 3,703 wavevectors, except in the three lowest branches, which our own script summed over 6,000 distinct ones that crowd towards Γ. There the three- and four-phonon rates are interpolated, with the three-phonon ones near Γ calculated on meshes two and four times as fine. For longer waves than were calculated, both are taken to fall as the square of the frequency. What the full solution of the Boltzmann equation adds to the relaxation times' result was taken from a mesh of 1,125 wavevectors, and the tunnelling between branches was added."], "known_error": "This method missed our pass mark against measurements at 300 K. For 11 impurities that give few free carriers, r²SCAN's added thermal resistivity is typically off by a factor of 1.6, either way, where the mark was 1.5. The worst three are off by 2.5 to 3, and the conductivity itself typically by 22%. Of 21 pairs of their samples that differ clearly, 15 are in the right order. A twelfth impurity gave no result. It's much worse for dopants that give free carriers. For five in Si, 3C-SiC and GaN, the measured added resistivity is typically four times r²SCAN's, and can be far more, probably because the carriers' own scattering is left out. So these values aren't those of a crystal with that many free carriers. The change in the force constants is cut off beyond the nearest atoms, in every method alike. Against r²SCAN's own forces for a frozen sound wave, on ten dopants, that put the bonds' part of the scattering off by about 10% in the middle of the acoustic band, and by a typical factor of 1.5 (2.7 at worst) at the lowest frequencies tested, either way. Against published calculations of 12 defects, r²SCAN's added resistivity is within 40% for nine. For three shallow dopants it's about two to four times smaller than theirs, which we haven't explained."}, "results": {"r²SCAN": {"mean_conductivity_at_300_K_without_free_carriers_W_per_m_K": {"pure": 412, "1e17 per cm³": 411, "1e18 per cm³": 405, "1e19 per cm³": 358, "1e20 per cm³": 225, "1e21 per cm³": 97.8}, "defects_per_cm3_that_lower_it_by": {"a tenth": 6.9e+18, "half": 1.3e+20}, "with_1e20_defects_per_cm3": {"fall_at_300_K_percent": 45, "added_thermal_resistivity_at_300_K_m_K_per_kW": 2.0, "conductivity_at_300_K_with_part_of_the_scattering_W_per_m_K": {"the change of mass alone": 274, "the change of the bonds alone": 305}, "other_conductivities_W_per_m_K": {"across c, at 300 K": {"pure": 438, "with_defects": 231}, "along c, at 300 K": {"pure": 360, "with_defects": 212}, "at 200 K": {"pure": 898, "with_defects": 405}, "at 400 K": {"pure": 260, "with_defects": 159}, "at 600 K": {"pure": 150, "with_defects": 104}, "with boundaries that limit free paths to 20 nm, at 300 K": {"pure": 32.1, "with_defects": 25.4}, "with boundaries that limit free paths to 100 nm, at 300 K": {"pure": 93.8, "with_defects": 55.8}, "with boundaries that limit free paths to 1000 nm, at 300 K": {"pure": 233, "with_defects": 111}}, "below_which_half_of_the_heat_is_carried_by_relaxation_times_at_300_K": {"frequency_THz": {"pure": 5.1}, "free_path_nm": {"pure": 700}}, "mean_scattering_rates_of_phonons_at_300_K_per_ns": {"2 THz": {"by_the_defects": 0.16, "by_their_mass_alone": 0.07, "by_their_bonds_alone": 0.085, "in_the_pure_crystal": 1.9}, "3 THz": {"by_the_defects": 0.93, "by_their_mass_alone": 0.41, "by_their_bonds_alone": 0.43, "in_the_pure_crystal": 6.6}, "4 THz": {"by_the_defects": 4.0, "by_their_mass_alone": 1.6, "by_their_bonds_alone": 1.4, "in_the_pure_crystal": 6.6}, "6 THz": {"by_the_defects": 120, "by_their_mass_alone": 18, "by_their_bonds_alone": 7.6, "in_the_pure_crystal": 22}, "8 THz": {"by_the_defects": 120, "by_their_mass_alone": 100, "by_their_bonds_alone": 55, "in_the_pure_crystal": 30}, "12 THz": {"by_the_defects": 72, "by_their_mass_alone": 42, "by_their_bonds_alone": 43, "in_the_pure_crystal": 100}}}, "lowest_resonance": {"frequency_THz": 6.5}, "the_guest's_neighbours": [{"to": "4 C", "distance_Å": 1.91, "stretching_constant_eV_per_Å2": 10.1}], "Si's_neighbours_in_the_pure_crystal": [{"to": "4 C", "distance_Å": 1.88, "stretching_constant_eV_per_Å2": 10.2}], "principal_stiffnesses_against_moving_that_atom_alone_eV_per_Å2": {"Mn": [20.8, 23.0, 23.0], "Si in the pure crystal": [25.7, 26.7, 26.7]}}, "HSE06": {"mean_conductivity_at_300_K_without_free_carriers_W_per_m_K": {"pure": 454, "1e17 per cm³": 453, "1e18 per cm³": 444, "1e19 per cm³": 385, "1e20 per cm³": 232, "1e21 per cm³": 97.1}, "defects_per_cm3_that_lower_it_by": {"a tenth": 5.7e+18, "half": 1.1e+20}, "with_1e20_defects_per_cm3": {"fall_at_300_K_percent": 49, "added_thermal_resistivity_at_300_K_m_K_per_kW": 2.1, "conductivity_at_300_K_with_part_of_the_scattering_W_per_m_K": {"the change of mass alone": 296, "the change of the bonds alone": 313}, "other_conductivities_W_per_m_K": {"across c, at 300 K": {"pure": 482, "with_defects": 238}, "along c, at 300 K": {"pure": 396, "with_defects": 219}, "at 200 K": {"pure": 973, "with_defects": 406}, "at 400 K": {"pure": 287, "with_defects": 166}, "at 600 K": {"pure": 165, "with_defects": 110}, "with boundaries that limit free paths to 20 nm, at 300 K": {"pure": 33.0, "with_defects": 25.9}, "with boundaries that limit free paths to 100 nm, at 300 K": {"pure": 98.2, "with_defects": 56.8}, "with boundaries that limit free paths to 1000 nm, at 300 K": {"pure": 251, "with_defects": 112}}, "below_which_half_of_the_heat_is_carried_by_relaxation_times_at_300_K": {"frequency_THz": {"pure": 5.1}, "free_path_nm": {"pure": 820}}, "mean_scattering_rates_of_phonons_at_300_K_per_ns": {"2 THz": {"by_the_defects": 0.18, "by_their_mass_alone": 0.07, "by_their_bonds_alone": 0.1, "in_the_pure_crystal": 1.8}, "3 THz": {"by_the_defects": 1.1, "by_their_mass_alone": 0.41, "by_their_bonds_alone": 0.53, "in_the_pure_crystal": 6.0}, "4 THz": {"by_the_defects": 4.7, "by_their_mass_alone": 1.6, "by_their_bonds_alone": 1.7, "in_the_pure_crystal": 5.9}, "6 THz": {"by_the_defects": 160, "by_their_mass_alone": 18, "by_their_bonds_alone": 11, "in_the_pure_crystal": 20}, "8 THz": {"by_the_defects": 110, "by_their_mass_alone": 97, "by_their_bonds_alone": 73, "in_the_pure_crystal": 30}, "12 THz": {"by_the_defects": 76, "by_their_mass_alone": 42, "by_their_bonds_alone": 49, "in_the_pure_crystal": 91}}}, "lowest_resonance": {"frequency_THz": 6.3}, "the_guest's_neighbours": [{"to": "4 C", "distance_Å": 1.91, "stretching_constant_eV_per_Å2": 9.2}], "Si's_neighbours_in_the_pure_crystal": [{"to": "4 C", "distance_Å": 1.88, "stretching_constant_eV_per_Å2": 10.7}], "principal_stiffnesses_against_moving_that_atom_alone_eV_per_Å2": {"Mn": [19.3, 21.5, 21.5], "Si in the pure crystal": [26.3, 27.4, 27.4]}}, "PBEsol": {"mean_conductivity_at_300_K_without_free_carriers_W_per_m_K": {"pure": 415, "1e17 per cm³": 414, "1e18 per cm³": 407, "1e19 per cm³": 358, "1e20 per cm³": 219, "1e21 per cm³": 92.5}, "defects_per_cm3_that_lower_it_by": {"a tenth": 6.7e+18, "half": 1.2e+20}, "with_1e20_defects_per_cm3": {"fall_at_300_K_percent": 47, "added_thermal_resistivity_at_300_K_m_K_per_kW": 2.2, "conductivity_at_300_K_with_part_of_the_scattering_W_per_m_K": {"the change of mass alone": 274, "the change of the bonds alone": 302}, "other_conductivities_W_per_m_K": {"across c, at 300 K": {"pure": 440, "with_defects": 225}, "along c, at 300 K": {"pure": 363, "with_defects": 208}, "at 200 K": {"pure": 888, "with_defects": 383}, "at 400 K": {"pure": 262, "with_defects": 157}, "at 600 K": {"pure": 151, "with_defects": 104}, "with boundaries that limit free paths to 20 nm, at 300 K": {"pure": 31.6, "with_defects": 24.9}, "with boundaries that limit free paths to 100 nm, at 300 K": {"pure": 92.0, "with_defects": 54.6}, "with boundaries that limit free paths to 1000 nm, at 300 K": {"pure": 230, "with_defects": 109}}, "below_which_half_of_the_heat_is_carried_by_relaxation_times_at_300_K": {"frequency_THz": {"pure": 4.9}, "free_path_nm": {"pure": 850}}, "mean_scattering_rates_of_phonons_at_300_K_per_ns": {"2 THz": {"by_the_defects": 0.2, "by_their_mass_alone": 0.082, "by_their_bonds_alone": 0.11, "in_the_pure_crystal": 2.2}, "3 THz": {"by_the_defects": 1.1, "by_their_mass_alone": 0.48, "by_their_bonds_alone": 0.54, "in_the_pure_crystal": 6.0}, "4 THz": {"by_the_defects": 5.0, "by_their_mass_alone": 1.9, "by_their_bonds_alone": 1.7, "in_the_pure_crystal": 5.8}, "6 THz": {"by_the_defects": 160, "by_their_mass_alone": 25, "by_their_bonds_alone": 9.0, "in_the_pure_crystal": 23}, "8 THz": {"by_the_defects": 98, "by_their_mass_alone": 83, "by_their_bonds_alone": 63, "in_the_pure_crystal": 35}, "12 THz": {"by_the_defects": 74, "by_their_mass_alone": 39, "by_their_bonds_alone": 46, "in_the_pure_crystal": 100}}}, "lowest_resonance": {"frequency_THz": 6.2}, "the_guest's_neighbours": [{"to": "4 C", "distance_Å": 1.89, "stretching_constant_eV_per_Å2": 10.3}], "Si's_neighbours_in_the_pure_crystal": [{"to": "4 C", "distance_Å": 1.89, "stretching_constant_eV_per_Å2": 10.3}], "principal_stiffnesses_against_moving_that_atom_alone_eV_per_Å2": {"Mn": [20.5, 22.6, 22.6], "Si in the pure crystal": [24.6, 25.6, 25.6]}}}, "agreement": "At 300 K, 1e20 of these defects per cm³ lower the mean conductivity by 45% in r²SCAN, 49% in HSE06 and 47% in PBEsol. So the methods agree closely on the added resistivity, whose largest value is 1.07 times the smallest. Beside that of the Si that it replaces, the guest's mean stiffness is 16% lower in r²SCAN, 23% lower in HSE06 and 13% lower in PBEsol. In every method the changes of mass and of the bonds scatter about equally. The lowest resonance is at 6.5 THz in r²SCAN, 6.3 THz in HSE06 and 6.2 THz in PBEsol.", "structure": {"host": {"cell_in_Å": {"r²SCAN": {"a": 3.076, "c": 10.071}, "HSE06": {"a": 3.069, "c": 10.048}, "PBEsol": {"a": 3.079, "c": 10.08}}, "sites_in_r²SCAN": [["Si", "2a", 0.0, 0.0, 0.0], ["Si", "2b", 0.3333, 0.6667, 0.25], ["C", "2a", 0.0, 0.0, 0.1874], ["C", "2b", 0.3333, 0.6667, 0.4381]], "starting_structure": "a calculated one from the Alexandria database"}, "the_guest's_place_in_r²SCAN_as_fractions_of_the_cell": [0.002, 0.001, 0.998], "nearby_atoms_in_r²SCAN_in_Å_from_the_guest_with_x_along_a_and_y_in_the_plane_of_a_and_b": [["Mn", 0.0, 0.0, 0.0], ["C", 1.56, 0.9, -0.61], ["C", 0.0, 0.0, 1.91], ["C", -1.57, 0.89, -0.61], ["C", -0.01, -1.81, -0.61], ["Si", 1.54, 0.89, -2.52], ["Si", -1.54, 2.68, 0.03], ["Si", 3.09, -0.02, 0.04], ["Si", 1.53, 2.69, 0.04], ["Si", -1.54, 0.88, -2.52], ["Si", -0.01, -1.78, -2.52], ["Si", 1.56, -2.68, 0.03], ["Si", -3.1, -0.02, 0.04], ["Si", -1.57, -2.67, 0.04], ["Si", 0.0, 1.8, 2.54], ["Si", 1.56, -0.9, 2.54], ["Si", -1.56, -0.9, 2.54], ["C", 0.0, 0.0, -3.13]]}, "notes": {"on all the methods": ["These values are for this defect alone, spread at random, with no clusters or precipitates. The higher concentrations may be far more than the crystal can dissolve.", "A charged defect comes with free carriers or with other defects that balance its charge, and their own scattering is left out, as is any heat that carriers conduct. For a shallow dopant, the free carriers can scatter more than the dopant does.", "The charge's pull on the ions is included only within the supercell. In 16 tests in r²SCAN, carrying it on to 11 Å by Coulomb's law typically raised the added resistivity by about 10% (from −4 to +21%), so it's probably a little low here, unless other charges screen that pull. The rates at the lowest frequencies typically rose by half, and at most nearly threefold, while some others fell. In 56 more tests it moved the lowest resonance by over 10% in about a tenth, and at most by a factor of two.", "Scattering by the defect's spin, or by its hopping between equivalent distortions, is left out.", "Spin–orbit coupling is left out.", "In r²SCAN, the added resistivity at 1e20 per cm³ changes by 2.2% without the finest mesh of wavevectors, by relaxation times, and by 4% if the second neighbours' own force constants come from the strain alone.", "In the small supercell, one k-point leaves a force of up to 0.19 eV/Å in r²SCAN on the structure that was relaxed with several. So the defect feels its periodic images strongly there, and the other methods' differences from r²SCAN are less sure.", "The pure crystal's own force constants and scattering rates were calculated once beforehand, in 392 core-hours, which the runs below leave out.", "VASP prints its BRMIX warning once in a charged cell's first, rough run, since that starts from neutral atoms' density. That one is harmless."]}, "run_times": ["r²SCAN relaxation in VASP, 2 runs (72 to 256 atoms): 1,330 to 6,697 s each on 32 vCPUs (AMD EPYC).", "r²SCAN relaxation in VASP (72 atoms): 804 s on 16 vCPUs (AMD EPYC).", "r²SCAN force constants in VASP, 2 runs (72 atoms): 874 to 1,405 s each on 16 vCPUs (AMD EPYC, Intel Xeon).", "the change in the force constants, and the supercell's stability, 4 runs: 1 to 3 s each on 4 vCPUs (AMD EPYC, Intel Xeon).", "r²SCAN force constants in VASP, 3 runs (256 atoms): 5,071 to 5,372 s each on 32 vCPUs (AMD EPYC).", "the change in the force constants, matched between the supercells, 3 runs: 1 to 2 s each on 4 vCPUs (Intel Xeon).", "the T-matrix, and the Boltzmann equation in phono3py, 3 runs: 451 to 540 s each on 16 vCPUs (AMD EPYC).", "the scattering's phase shifts, for any resonances, 3 runs: 66 to 94 s each on 16 vCPUs (AMD EPYC, Intel Xeon).", "HSE06 relaxation in VASP (72 atoms): 761 s on 16 vCPUs (Intel Xeon).", "HSE06 single point, with the orbitals' phases, in VASP (72 atoms): 372 s on 16 vCPUs (Intel Xeon).", "HSE06 force constants in VASP, 2 runs (72 atoms): 1,160 to 2,400 s each on 16 vCPUs (AMD EPYC, Intel Xeon).", "PBEsol relaxation in VASP (72 atoms): 169 s on 16 vCPUs (AMD EPYC).", "PBEsol force constants in VASP (72 atoms): 852 s on 16 vCPUs (AMD EPYC)."]}